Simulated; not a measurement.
{"formula": "FeNi8Pd3", "space_group": "Pm", "property": "orbital make-up of the electronic states", "method": {"name": "r²SCAN, with Löwdin's projections of the states", "program": "our DFT code", "known_error": "In our tests on 61 crystals, our DFT code and VASP agreed within 0.05 eV on a centre and 1 point on a share nine times in ten, but another choice of orbitals often changes a share by 10 to 60% of itself, and typically moves a centre by 0.1 eV, or by 0.3 for an early metal's d and 0.7 for a metal's p."}, "notes": ["Our DFT code projects the states on free atoms' orbitals, made orthogonal by Löwdin's method, and our own script averages over energy, so counts and shares are approximate.", "A shell's centre is the mean energy of the middle 80% of its filled states, over all its element's atoms, and its marks are the means around their 10% and 90% points. Its count includes its share of the bonds, so a formally empty shell has one too.", "Energies are from the Fermi level, and states are counted down to −12 eV. A shell may have gaps between its marks, so its centre is a mean and needn't be a level. Weight in a distant band can pull a mark far out, and the centre too.", "Densities of states are of both spins, and are converged to about 5%, except beside narrow peaks and in dips. Those at the Fermi level are averaged over about 0.1 eV, so beside a steep edge they take in its tail.", "The rest of the states lies in shells that aren't named, such as most elements' outer s, or in no orbital, as between the atoms. Most metals' empty p shells aren't projected on, so their neighbours' counts and shares take in part of that weight.", "The remaining notes are on the crystal's structure and ground state.", "r²SCAN puts the magnetic metals Cr, Fe and Co too low in energy beside many of their compounds, so one that has been made can seem unstable, most of all where that element is among its competing phases.", "r²SCAN can give a metal moments that are too large, or that the real one lacks, and can choose the wrong order."], "structure": {"cell": {"a": 6.208, "b": 2.625, "c": 8.766, "beta": 90.29}, "sites": [["Fe", "1a", 0, 0, 0], ["Ni", "1a", 0.0136, 0, 0.2903], ["Ni", "1a", 0.438, 0, 0.3333], ["Ni", "1a", 0.4722, 0, 0.9428], ["Ni", "1a", 0.929, 0, 0.6198], ["Ni", "1b", 0.1964, 0.5, 0.4822], ["Ni", "1b", 0.2713, 0.5, 0.1289], ["Ni", "1b", 0.7504, 0.5, 0.4316], ["Ni", "1b", 0.7632, 0.5, 0.8319], ["Pd", "1a", 0.5142, 0, 0.6288], ["Pd", "1b", 0.1917, 0.5, 0.7876], ["Pd", "1b", 0.6999, 0.5, 0.1424]], "relaxed_in": "r²SCAN", "starting_structure": "a calculated one from the Alexandria database"}, "values": {"filled_shells": {"Fe 3d": {"electrons_per_atom": 6.5, "centre_eV": -3.63, "lower_mark_eV": -5.5, "upper_mark_eV": -1.3}, "Ni 3d": {"electrons_per_atom": 8.8, "centre_eV": -2.13, "lower_mark_eV": -4.1, "upper_mark_eV": -0.6}, "Pd 4d": {"electrons_per_atom": 9.3, "centre_eV": -3.34, "lower_mark_eV": -5.3, "upper_mark_eV": -1.0}}, "states_at_the_fermi_level_per_eV_per_atom": 0.92, "mean_states_per_eV_per_atom_in_ranges_from_the_fermi_level": {"−1.5 to 0 eV": 1.77, "−0.3 to 0 eV": 1.11, "0 to 0.3 eV": 0.97, "0 to 1.5 eV": 0.71}, "shares_at_the_fermi_level_percent": {"Ni 3d": 72, "Pd 4d": 12, "Fe 3d": 4, "the rest": 11}, "states_at_the_fermi_level_per_eV_per_atom_of_its_element": {"Fe 3d": 0.48, "Ni 3d": 0.99, "Pd 4d": 0.46}}, "ground_state": {"method": "r²SCAN", "program": "our DFT code", "energy_above_hull_meV_per_atom": 100, "magnetic_order": "ferromagnetic"}, "notes_on_the_results": {"notes": ["Within 1.5 eV of the Fermi level the density of states, per eV and atom and averaged over about 0.1 eV, is highest (2.58) at −1.10 eV. Within 1.5 eV of the Fermi level it is lowest (0.42) at the upper end of that range."]}, "run_times": {"this_property": ["Our DFT code, r²SCAN single point with density of states (12 atoms, 312 k-points, 2,200-point k-mesh for the density of states, spin-polarised): 9.0 min on 16 vCPUs (Intel Xeon)."]}}